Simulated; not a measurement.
{"formula": "InAlN2", "space_group": "Pna2_1", "property": "barrier to an ion's migration", "of": {"ion": "Al", "charge": 3, "mechanism": "vacancy", "path": "the easiest that leads in all three directions"}, "method": {"name": "r²SCAN in a supercell, on paths from nudged elastic bands in the learned potential PET-MAD", "program": "The DFT code, with UPET 0.3.1 and ASE 3.30 for the paths"}, "notes": ["The barrier is the least energy, above the lowest form of one isolated vacancy, at which the hops that were found join into one network in three directions. The energy to make the vacancy, its binding to other defects, and zero-point motion are left out.", "The supercell has 64 atoms and repeats every 10.3 Å, with the crystal's lattice held. The vacancy is made by removing Al³⁺, against a uniform background charge, so no polaron goes with it. A real vacancy may take a lower charge than that.", "The potential's own figures and the size corrections come from structures that the learned potential PET-MAD relaxed and DFT didn't. The potential was trained on r²SCAN, and has no notion of charge.", "Each energy has its own size correction, for the strain between the defect and its periodic copies, which the potential finds in a cell of 256 atoms. By a sum over point charges, the charge's interaction with its copies makes the barrier too high by about 1.5 eV divided by the static permittivity, which wasn't calculated.", "Fixed settings of the search for hops, unless a run says otherwise: BFGS relaxes the defect's forms to 0.015 eV/Å or for 150 steps, whichever comes first. Each hop is first relaxed halfway along, in up to 5 of the roomiest ways past the atoms in between. Only hops that may bear on a barrier, and a few more, get a band, by one of those ways. Another way gets one only if its middle lies below that band's top, so a lower way can be missed. A band starts with 5 to 9 images between its ends, and has springs of 1 eV/Å² and the improved tangent. FIRE moves it to 0.3 eV/Å or for 25 steps, and then, with its top image climbing and looser limits for the others, to 0.04 eV/Å or for 80 steps. A band that passes a resting place is split there. A top image that hasn't settled is then moved on its own, by BFGS. A hop is given up if its ends relax to other places, if over 0.12 eV/Å is left on its top image, or if an atom jumps over 2.2 Å between images. In a larger cell BFGS relaxes each form and saddle to 0.01 eV/Å or for 110 steps, with a saddle kept from moving along its band. Any band still running 120 minutes into the search is stopped, and so is any relaxation at 180 minutes.", "Fixed settings of DFT's correction of a hop: it takes up to 10 quasi-Newton steps, which start from the potential's force constants and move no atom over 0.2 Å. They end once the next is predicted to change the energy by under 0.02 eV, or 0.06 after the last that is allowed, and that change is added. A saddle whose first forces reach 0.15 eV/Å (rms) is also tested by a step off it, if any step is left.", "The remaining notes are on the crystal's structure and ground state.", "The gap in r²SCAN is typically 20 to 30% too narrow, by our tests."], "caution": "Some of these results are doubtful; see the notes after them.", "structure": {"cell": {"a": 5.714, "b": 6.646, "c": 5.359}, "sites": [["In", "4a", 0.0908, 0.1235, 0], ["Al", "4a", 0.0761, 0.6256, 0.0028], ["N", "4a", 0.0596, 0.6032, 0.3545], ["N", "4a", 0.1042, 0.147, 0.4061]], "relaxed_in": "r²SCAN", "starting_structure": "a calculated one from the Materials Project"}, "values": {"barrier_in_all_three_directions_eV": 3.26, "hops_calculated_in_DFT": [{"between": "two Al sites", "length_Å": 3.3, "direction": "along ⟨210⟩", "saddle_above_the_lowest_form_eV": 3.18}, {"between": "two Al sites", "length_Å": 3.27, "saddle_above_the_lowest_form_eV": 3.26}], "neighbours_of_the_moving_ion": {"at_the_limiting_saddle": "2 N at 1.72 to 1.84 Å", "nearest_other_atom_there": "N at 2.15 Å", "nearest_N_there_had_they_not_moved": "1.41 to 1.83 Å", "nearest_N_when_it_is_on_its_lattice_site": "4 at 1.90 Å"}, "size_correction_in_the_barrier_eV": -0.12, "by_the_learned_potential_alone": {"barrier_in_all_three_directions_eV": 3.31, "energies_along_the_limiting_hop_without_size_correction_eV": [0.0, 0.63, 2.5, 3.43, 2.88, 1.8, 1.48, 0.54, 0.01], "limiting_hop_bows_by_Å": 0.6}}, "ground_state": {"method": "r²SCAN", "program": "dft", "energy_above_hull_meV_per_atom": 14, "magnetic_order": "none"}, "notes_on_the_results": {"notes": ["On the potential's vacancy and saddle, r²SCAN found forces of 0.56 eV/Å (rms). Relaxing them in r²SCAN moved atoms by up to 0.12 Å. That took 2 steps for the vacancy and 3 steps for the saddle.", "The easiest path, which crosses the crystal along a, takes 3.18 eV, by a calculation that rests partly on structures which only the potential relaxed.", "The potential's own barrier is rough, as any over 3 eV is, since a potential learns few cells that are so squeezed.", "In the supercell the potential has 3.18 eV for the saddle that limits its own easiest path, and on the same structures, with no atom moved, a second potential, PET-OMat, has 2.95 eV.", "The search follows a limited number of forms and hops, and can miss a lower path. Of 4 candidate hops, 2 were followed to a saddle."]}, "run_times": {"this_property": ["The learned potential PET-MAD, relaxations and nudged elastic bands for a vacancy's hops, then single points of the smaller cell in PET-OMat (63 atoms, at least 2 paths, minima and saddles relaxed again with 255 atoms): 3.4 min on 16 vCPUs (AMD EPYC).", "The learned potential PET-MAD, finite-difference Hessian to precondition DFT's steps, 3 runs (63 atoms): 36 to 38 s each on 4 vCPUs (Intel Xeon), summing to 1.9 min.", "r²SCAN single point, 13 runs (63 atoms, 1 k-point, charged cell): 10 to 21 s each on 4 vCPUs (AMD EPYC), summing to 3.3 min.", "Together these used 75 vCPU-minutes."]}}